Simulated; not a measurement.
{"formula": "CaInF5", "space_group": "C2/c", "property": "point defect", "of": {"defect": "O on F's site", "site": ["F", "4e", 0, 0.1044, 0.25]}, "method": {"name": "r²SCAN supercell at one k-point, searched from several starting structures in PBEsol, corrected for its size, and set against HSE06's band edges", "program": "VASP 6.6.1, with our DFT code for the band edges and the permittivity, and pydefect 0.10.1 for the correction", "known_error": "Twenty-four acceptors' levels were 0.26 eV from measured ones on average, and mostly too deep; formation energies were 0.5 eV off for Schottky and Frenkel pairs, nearly all in halides, and a like calculation of neutral oxygen vacancies was 0.8 eV off."}, "notes": ["Only the nearest neighbours are listed, so longer bonds may be left out.", "The remaining notes are on the crystal's structure and ground state.", "The gap of a halide in r²SCAN is typically 25 to 35% too narrow, by our tests."], "caution": "Some of these results are doubtful; see the notes after them.", "structure": {"cell": {"a": 9.325, "b": 6.735, "c": 7.945, "beta": 115.2}, "sites": [["Ca", "4e", 0, 0.4613, 0.25], ["In", "4a", 0, 0, 0], ["F", "4e", 0, 0.1044, 0.25], ["F", "8f", 0.0122, 0.3052, 0.9661], ["F", "8f", 0.2397, 0.025, 0.6255]], "relaxed_in": "r²SCAN", "starting_structure": "a calculated one, made by putting other elements into a structure from the Materials Project or the Crystallography Open Database and relaxing it with the learned potential PET-OMat"}, "values": {"stable_charges": null, "transition_levels": null, "formation_energy_with_fermi_level_at_valence_band_top_eV": null, "formation_energy_with_fermi_level_in_mid_gap_eV": null}, "ground_state": {"method": "r²SCAN", "program": "our DFT code", "energy_above_hull_meV_per_atom": 32, "magnetic_order": "none"}, "notes_on_the_results": {"notes": ["Charges from +3 to −1 were calculated, in a supercell of 70 atoms whose images lie 10.4 Å apart. There, at one mean-value k-point, away from Γ, VASP relaxed 17 defect structures with PBEsol, and then, with r²SCAN, the best at each charge that the defect held. A relaxation stops, often at its first step in the second functional, once it is predicted to gain under 4 meV more in the first or 8 meV in the second, and that gain is counted. One that runs out of steps may have up to 50 meV left. The size correction (after Kumagai and Oba) uses a static permittivity of 4.7 to 9.2 by axis. Of three sites it is on the one that is lowest at a charge of −1, by 0.90 and 1.37 eV in PBEsol. Its other charges were started only there, and on another site its levels may differ.", "The band edges are HSE06's, by our DFT code, 7.4 eV apart. Aligned by the mean electrostatic potential, HSE06's valence-band top lies 1.06 eV below r²SCAN's, and its conduction-band bottom 0.37 eV above r²SCAN's, whose gap is 5.95 eV with the supercell's settings. Unless it is said below, a deep level stays put while those edges move, so its depth changes by that edge's shift.", "The defect's levels aren't settled, since at a charge of +3 a run didn't finish or didn't settle.", "The study goes on without counting those runs of the defect, so none of the numbers below is settled. That leaves no calculated state at a charge of +3, though one there may be stable. It may lie far lower, so any formation energy below may be far too high, and any charge beyond those that were calculated is a guess. As the Fermi level rises through the gap, the defect's charge goes from +2 to +1, then 0, then −1. (+2/+1) lies 1.26 eV above the valence-band top and 6.11 eV below the conduction-band bottom. (+1/0) lies 1.76 eV above the valence-band top and 5.61 eV below the conduction-band bottom. (0/−1) lies 3.50 eV above the valence-band top and 3.87 eV below the conduction-band bottom. A missing state could only deepen the acceptor level.", "At a charge of −1, it has 2 In at 2.00 Å and 1 Ca at 2.24 Å, where F had 2 In at 2.11 Å and 1 Ca at 2.40 Å. At a charge of 0, with one unpaired electron and 90% of the atoms' spin on one O, it has 2 In at 2.12 Å and 1 Ca at 2.43 Å, where F had 2 In at 2.11 Å and 1 Ca at 2.40 Å. At a charge of +1, it has 1 F at 1.47 Å, 1 In at 2.14 Å and 1 Ca at 2.38 Å, where F had 2 In at 2.11 Å and 1 Ca at 2.40 Å (of which 1 In is now 4.07 Å away), and lies 1.8 Å off the site, and 2 F atoms have moved 1.5 to 1.6 Å towards the defect's site. At a charge of +2, with one unpaired electron and 68% of the atoms' spin on one O, it has 1 F at 1.39 Å and 1 Ca at 2.56 Å, where F had 2 In at 2.11 Å and 1 Ca at 2.40 Å (of which 2 In are now 2.32 to 4.04 Å away), and lies 1.7 Å off the site, and 2 F atoms have moved 1.5 to 1.7 Å towards the defect's site.", "Formation energy, not settled: 1.83 eV with the Fermi level in mid-gap (−1.01 eV at the valence-band top and −1.86 eV at the conduction-band bottom), under the conditions of growth that favour the defect most, with chemical potentials, counted from the elements at 0 K, of −1.10 eV for O and −2.70 eV for F, in equilibrium with O₂ gas at 1000 K and 1 bar, solid InF₃ from the Materials Project and solid InOF from the Materials Project. Where the energy is below zero, the defect would form until it had moved the Fermi level. These energies put the crystal 32 meV per atom above its competing phases of other formulas, so it is taken as level with them, which narrows the chemical potentials' range or fixes them.", "At a charge of 0 the defect can capture an electron from the conduction-band bottom, which frees 3.87 eV. Its luminescence isn't settled, since its levels aren't, so these numbers are only for information. The atoms then move, by 5.3 amu^½ Å in mass-weighted distance, and give 1.86 eV to phonons, so the emission peaks at 2.01 eV. Of that relaxation, 0.64 eV is the correction for the cell's size, mostly for the ions' polarisation beyond it. The motion and its forces are only those within the cell. By the forces that set off that motion, the phonons' mean energy is 40 meV, and so the Huang–Rhys factor is 46. That makes the band 0.64 eV wide at half its height in the cold, and 0.80 eV at 300 K. The two states' parabolas cross 0.54 eV up, which is the classical barrier to capture without light. Any error in HSE06's gap passes into these energies.", "At a charge of +3 at least one starting structure didn't settle, or rearranged the whole cell, and is left out.", "Another form of this crystal is 1 meV per atom lower, so this one may be unstable to a distortion that this supercell can't hold."]}, "run_times": {"this_property": ["Our DFT code, r²SCAN single point (14 atoms, 48 k-points): 11 s on 4 vCPUs (Intel Xeon).", "Our DFT code, HSE06 single point with band energies (14 atoms, 30 k-points, bands at 2 k-points): 34 s on 16 vCPUs (AMD EPYC).", "Our DFT code, r²SCAN single point with band energies (14 atoms, 98 k-points, bands at 4 k-points): 17 s on 4 vCPUs (Intel Xeon).", "Our DFT code, r²SCAN DFPT Γ-point phonons, permittivity and Born charges with their ground state (14 atoms, 48 k-points, further k-points of its own for the field's response): 26 s on 16 vCPUs (AMD EPYC).", "pydefect, finite-size charge corrections, 18 runs: 2 to 3 s each on 4 vCPUs, summing to 39 s.", "Its runs, timed or not, include those on the perfect crystal, and any on an element, but not those behind its hull of competing phases."]}}